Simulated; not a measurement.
{"material": "amorphous In₅Se₅₅Te₄₀", "family": "selector and phase-change alloys", "design": {"base": "Se", "second": "In", "second_percent": 5, "third": "Te", "third_percent": 40, "fourth": null, "fourth_percent": 0}, "nominal_atomic_percent": {"In": 5.0, "Se": 55.0, "Te": 40.0}, "method": "A learned potential (a NEP) made 4 melts of about 100 atoms at 1400 K. The DFT code then cooled them on r²SCAN+rVV10's own forces, from 1200 to 300 K at 14 K/ps under 0.3 GPa, at Γ, with large-core PAW datasets, a cutoff of 300 eV, a smearing of 0.15 eV, steps of 10 fs and a loose convergence of the electrons. It then relaxed the atoms and the volume at 0 K, with its usual datasets. The load was chosen to bring six trial glasses near their measured densities when a learned potential cooled them. So fast a quench leaves more disorder than a real glass has, and the composition may really crystallise or unmix. The DFT code calculated the cells in r²SCAN+rVV10 at Γ, without spin. A cell counts as relaxed if no force is over 0.15 eV/Å. A learned potential proposes how the ions follow a strain or a field, and directions in which it slides are pinned. That can leave one cell's modulus a fifth too high. The moduli are Voigt's averages, an upper bound. Neighbours are counted within 0.4 Å of the sum of their covalent radii but not across four-membered rings, and their means are over the atoms. The mean bond length averages each kind of bond's median. The formation energy is from the elements' crystals, in the same build and at the same cutoff but on their own k-meshes, with no correction. The electrons' responses are plain r²SCAN's. ε∞ and the Born charges are by perturbation theory, on a shifted 2×2×2 mesh. The spectrum is the DFT code's, of independent electrons on a 2×2×2 mesh, with the empty bands raised by HSE06's shift. Tauc's line is fitted where α is 100,000 to 400,000 per cm. The index is at 1550 nm, from that spectrum alone. The index leaves out the defects' absorption, below the Tauc gap or under 0.25 eV in r²SCAN. From that cut up to the foot of the range of Tauc's fit, or to 0.2 eV above the cut if that is higher, ε₂ is capped by a curve of Tauc's form, (1 − cut/E)², which is scaled to meet the spectrum there, so that ε₂ falls to zero with no step. That shape is a choice. The index's standard error holds the cut and the cap still. A nearly gapless cell's index can be a fifth from the others'. The gap between a cell's HSE06 levels is left out where its gap at Γ in r²SCAN+rVV10 is under 0.25 eV, as such a cell may have a lower state with spin. In plain r²SCAN the mean gap of the cells whose HSE06 gaps are given is 0.88 eV at Γ, but 0.70 eV on the spectrum's mesh, so a gap at Γ can overstate a cell's band gap.", "check_against_measurements": "None of these values has been checked against measurements.", "density_g_per_cm3": {"mean": 5.076, "standard_error": 0.02, "cells": 4}, "youngs_modulus_gpa": null, "refractive_index": {"mean": 3.497, "standard_error": 0.07, "cells": 4}, "static_dielectric_constant": {"mean": 17.34, "standard_error": 1.082, "cells": 2}, "tauc_gap_ev": {"mean": 0.871, "standard_error": 0.095, "cells": 4}, "mean_coordination": {"mean": 2.225, "standard_error": 0.044, "cells": 4}, "mean_bond_length_angstrom": {"mean": 2.585, "standard_error": 0.009, "cells": 4}, "formation_energy_ev_per_atom": {"mean": 0.013, "standard_error": 0.009, "cells": 4}, "reuss_lower_bound_on_youngs_modulus_gpa": null, "neighbours": {"In": {"Se": {"number": 3.8, "median_distance_angstrom": 2.627}, "Te": {"number": 0.35, "median_distance_angstrom": 2.89}}, "Se": {"In": {"number": 0.345, "median_distance_angstrom": 2.627}, "Se": {"number": 0.664, "median_distance_angstrom": 2.367}, "Te": {"number": 1.032, "median_distance_angstrom": 2.573}}, "Te": {"In": {"number": 0.044, "median_distance_angstrom": 2.89}, "Se": {"number": 1.419, "median_distance_angstrom": 2.573}, "Te": {"number": 0.775, "median_distance_angstrom": 2.797}}}, "spectrum": {"note": "Near and below the gap it includes the defect states that so fast a quench leaves. There one cell's transition can dominate, and so coarse a mesh can exaggerate it. Points that those lowest transitions dominate are left out.", "photon_energy_ev": [0.9, 1.4, 1.9, 2.4, 2.9, 3.4, 3.9], "epsilon_2": [1.315, 4.332, 8.468, 11.16, 12.285, 11.751, 10.108]}, "each_cells_hse06_gap_between_levels_at_gamma_ev": [null, 1.208, null, 1.337], "hse06_shift_of_the_spectrum_ev": 0.38, "each_cells_refractive_index": [3.329, 3.441, 3.648, 3.561], "notes_on_the_results": {"why_null": "Values of youngs_modulus_gpa and reuss_lower_bound_on_youngs_modulus_gpa that aren't known to be sound are left out.", "remarks": ["Cell 1 gave no response to a field. Its gap in r²SCAN is under 0.25 eV, at Γ or on a 2×2×2 mesh, which is too narrow for a response to a field.", "Cell 3 gave no response to a field. Its gap in r²SCAN is under 0.25 eV, at Γ or on a 2×2×2 mesh, which is too narrow for a response to a field.", "HSE06's highest filled and lowest empty levels at Γ may be a defect's.", "HSE06's shift is how much further apart it puts the six levels on each side of the gap, on average, than r²SCAN does.", "Tauc's line is fitted to the cells' mean r²SCAN spectrum of independent electrons, raised by HSE06's shift, where α is 100,000 to 400,000 cm⁻¹.", "The cells that have a spectrum have a mean density of 5.076 g/cm³.", "The index depends on the place and the shape of its cut. With a linear ramp from 0.2 eV below the cut to 0.2 eV above it, in place of the cap, it would be 3.567."]}, "run_times": ["melt and quench on a learned NEP in LAMMPS, and an anneal on PET-MAD-S 1.6, of which only 4 hot melts are used here, 6 runs (99 to 101 atoms): 825 to 1,282 s each on 4 vCPUs (AMD EPYC).", "r²SCAN+rVV10 dynamics in the DFT code, for one of a quench's four stages, 16 runs (99 to 101 atoms): 184 to 269 s each on one H100.", "r²SCAN+rVV10 relaxation, 4 runs (99 to 101 atoms): 126 to 259 s each on 8 vCPUs (AMD EPYC).", "r²SCAN optical spectrum and HSE06 levels in the DFT code, 4 runs (99 to 101 atoms): 155 to 261 s each on 16 vCPUs (AMD EPYC).", "r²SCAN+rVV10 elastic constants in the DFT code, with the ions' moves proposed by the learned potential PET-MAD-S 1.6, 4 runs (99 to 101 atoms): 365 to 943 s each on 16 vCPUs (Intel Xeon).", "r²SCAN response to a field in the DFT code, 2 runs (101 atoms): 22 to 32 s each on one H100.", "r²SCAN+rVV10 force constants in the DFT code, along moves proposed by the learned potential PET-MAD-S 1.6, 2 runs (101 atoms): 170 to 185 s each on 16 vCPUs (AMD EPYC, Intel Xeon)."]}